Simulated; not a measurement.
{"formula": "KRhBr4", "space_group": "C2/c", "property": "relaxed structure and formation energy", "method": {"name": "r²SCAN+rVV10", "program": "dft"}, "notes": ["A learned potential took the relaxation's first steps, and DFT finished it. No distortion of lower symmetry was looked for, except any that an order of spins or orbitals brings, so the crystal may be unstable against one.", "The hull is built from a list of measured and predicted phases of these elements, in the same method. Most of those were relaxed by a learned potential and then loosely by DFT, which in a few left the potential's cell as it was.", "In our tests the cohesive energies of 22 transition metals missed by 0.4 eV per atom on average, and a compound carries its elements' errors in proportion.", "A label such as Br1 counts that element's sites, in the structure's order.", "The formation energy is relative to bcc K, fcc Rh and solid Br₂.", "Our list of phases has no other structure of this formula, so none was compared.", "In our tests on compounds of Rh, Ir, Pd, Pt or Au with oxygen or a halogen, the gap in r²SCAN+rVV10 was typically 30 to 50% narrower than HSE06's, which may itself be too wide."], "values": {"formation_energy_eV_per_atom": -0.976, "energy_above_hull_meV_per_atom": 59, "cohesive_energy_eV_per_atom": 3.09, "band_gap_eV": 1.77, "gap_is_direct": false, "least_direct_gap_eV": 1.8, "density_g_per_cm3": 4.12, "volume_Å3_per_atom": 30.99, "magnetic_order": "none", "dimensions_of_bonding": 3, "is_polar": false, "nearest_neighbours_Å": {"Rh–Br": 2.47, "K–Br": 3.22}, "neighbours": {"K": "8 Br (6 at 3.22 to 3.44 and 2 at 3.95 Å)", "Rh": "6 Br (2 at 2.47, 2 at 2.49 and 2 at 2.50 Å) [RhBr₆ octahedron, angles 86 to 95°]", "Br1": "2 Rh at 2.47 and 2.50 Å (94° apart) and 1 K at 3.24 Å", "Br2": "1 Rh at 2.49 Å and 3 K (1 at 3.22, 1 at 3.44 and 1 at 3.95 Å)"}, "shortest_distances_of_other_pairs_Å": {"Rh–Rh": 3.65}, "lowest_mixture_of_other_formulas": [{"formula": "K3RhBr6", "space_group": "P2_1/c", "share_of_atoms": 0.556, "formation_energy_eV_per_atom": -1.413, "structure_is_by_analogy": true}, {"formula": "RhBr3", "space_group": "C2/m", "share_of_atoms": 0.444, "formation_energy_eV_per_atom": -0.563, "structure_is_from": "the Materials Project"}], "energy_above_that_mixture_meV_per_atom": 59}, "structure": {"cell": {"a": 7.268, "b": 17.49, "c": 6.201, "beta": 109.32}, "sites": [["K", "4e", 0, 0.1903, 0.25], ["Rh", "4e", 0, 0.4449, 0.25], ["Br", "8f", 0.2035, 0.4534, 0.6574], ["Br", "8f", 0.2211, 0.3442, 0.1904]], "relaxed_in": "r²SCAN+rVV10", "before_relaxation": {"source": "a calculated one from the Alexandria database", "space_group": "C2/c", "cell": {"a": 8.254, "b": 17.304, "c": 6.44, "beta": 113.89}, "sites": [["K", "4e", 0, 0.1845, 0.25], ["Rh", "4e", 0, 0.4452, 0.25], ["Br", "8f", 0.1827, 0.4512, 0.6692], ["Br", "8f", 0.2024, 0.3434, 0.2103]]}}, "notes_on_the_results": {"notes": ["Through its 6 Br, Rh shares edges with 2 Rh. That count leaves out K.", "No moments survive from a start with parallel spins.", "The band gap is indirect, from the zone-boundary point k = (0, 1, 0) to the zone-boundary point k = (0.5, 0.5, −0.5). The least direct gap lies at the zone-boundary point k = (0, 1, 0). Here k is in the reciprocal axes of the conventional cell."], "on_the_method": {"known_error": "On compounds with a large volume per atom in our tests, it missed measured formation enthalpies by 0.06 eV per atom and volumes by 1.7% on average. Its competing phases and elements may have used any of our builds. Put on one zero, their energies agreed within 0.13 meV per atom in nine of ten, but about one magnetic run in fifty ended in another state."}}, "run_times": {"relaxation_and_ground_state": ["The learned potential PET-MAD, first guess at the structure, which DFT may not use (12 atoms): 12 s on 4 vCPUs (AMD EPYC).", "r²SCAN+rVV10 single point (12 atoms, 24 k-points, spin-polarised): 18 s on 4 vCPUs (Intel Xeon).", "r²SCAN+rVV10 single point (12 atoms, 120 k-points): 11 s on 16 vCPUs (Intel Xeon).", "r²SCAN+rVV10 relaxation, 2 runs (12 atoms, 24 k-points): 12 s (2 steps) and 17 s (7 steps) on 16 vCPUs (Intel Xeon).", "r²SCAN+rVV10 single point with band energies, 2 runs (12 atoms, 24 k-points): 13 s (bands at 55 k-points) and 19 s (bands at 83 k-points) on 16 vCPUs (Intel Xeon).", "Together these used 21 vCPU-minutes."]}}